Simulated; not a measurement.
{"material": "amorphous Ti₀.₉Zr₀.₁O₂ on GaP", "family": "amorphous insulators on silicon, germanium and other cubic channels", "design": {"channel": "GaP", "host": "Ti", "guest": "Zr", "share": 0.1, "nitrogen": 0}, "what": "one periodic stack of amorphous Ti₀.₉Zr₀.₁O₂ and GaP(001), with two interfaces", "formula": "Ga48Ti36Zr4O92P40", "method": "A stack is periodic, with two abrupt interfaces on GaP(001), and has no native oxide, interlayer, hydrogen or fixed charge. Both of the channel's faces end in Ga. The insulator has just enough extra anions to take the electrons of the faces' cut bonds. The insulator was melted and quenched between the faces by the learned potential PET-MAD, with every mass set to 25 u, under restraints that keep the channel whole, its back bonds free of anions, the anions apart and the film unpolarised. Then r²SCAN relaxed it for up to about eight steps at one k-point, with the channel's inner planes held, and lined up the two sides by the potentials at their atoms. The insulator's edges are medians over 6 cells of the glass alone, which PET-MAD quenched and r²SCAN relaxed. They are from PBE0 with 1/ε∞ of exact exchange, in one snapshot of PET-MAD's zero-point and 300 K vibrations. The channel's edges are HSE06's at r²SCAN's lattice, with the valence edge raised as spin–orbit coupling raises r²SCAN's. The code is our DFT code, but for the channel's lattice and spin–orbit shift and the glass's ε∞, which are VASP's.", "check_against_measurements": {"summary": "This method failed its check, against internal photoemission from one group on 12 channels and photoemission from seven groups on silicon. Between channels, a change in the insulator's conduction edge over the channel's valence edge was 0.68 eV off (root mean square), where 0.5 was allowed and predicting no change gives 0.70. A change of insulator was 0.69 eV off for electrons, against 0.64, and 0.87 for holes, against 0.92. Without silica, both were about twice as far off as predicting no change. Against internal photoemission, the conduction edges of insulators other than silica lay 0.5 eV too low on silicon, on average, and 0.5 eV too high on germanium. Barriers for holes were 0.7 eV too high on average, and Al₂O₃'s and HfO₂'s on silicon 0.9 to 2.3 eV too high. Nine of the alloy channels weren't compared, SiGe among them. The channel's gap, which the barrier for electrons subtracts, is unchecked, as are the density, the permittivity and the bonds.", "properties": {}}, "caveats": ["The potential feels no long-range field, and it sets where the ions near the interface end up, and so the interface's dipole. Melting eight pairs again in r²SCAN moved their mean barriers by up to 0.7 eV, and the standard errors leave that out.", "A stack has a gap if r²SCAN gives it over 0.3 eV at its one k-point. The others are averaged in, and the mean is unsound if they are the majority.", "By our own rule, a cell is partly crystallised if its cations' strongest Bragg peak is over half a perfect crystal's. Glassy ones have 0.15 to 0.4 of it, and some lie between.", "The hybrid's gaps of these glasses can miss those of real films by about 2 eV either way. Silica's is 9.9 eV against a measured 8.9 (Afanas'ev and Stesmans, 2000)."], "this_stack": {"electron_barrier_ev": 0.356, "hole_barrier_ev": 2.243, "r2scan_gap_at_one_k_point_ev": 1.856}, "mean_of_all_stacks": {"electron_barrier_ev": 0.185, "hole_barrier_ev": 2.413, "percent_with_a_gap": 100.0}, "partly_crystallised": false, "strongest_bragg_peak_of_the_cations": 0.228, "mean_atom_of_the_channel_faces": {"bonds_to_insulator_anions": 2.0, "bonds_to_insulator_cations": 0.0, "bonds_along_the_face": 0.0, "share_with_under_four_bonds": 0.0}, "largest_force_left_ev_angstrom": 0.063, "quench_ps": 14.1, "structure_from_learned_potential": {"lattice_angstrom": [[10.9, 0.0, 0.0], [0.0, 10.9, 0.0], [0.0, 0.0, 31.067]], "sites_fractional": [["Ga", 0.0027, 0.0172, 0.4392], ["Ga", 0.2407, 0.2602, 0.4374], ["Ga", 0.0398, 0.5245, 0.4344], ["Ga", 0.2479, 0.7448, 0.4301], ["Ga", 0.4772, 0.9713, 0.4402], ["Ga", 0.7432, 0.2508, 0.4345], ["Ga", 0.4716, 0.4784, 0.4441], ["Ga", 0.7939, 0.7802, 0.4431], ["P", 0.125, 0.3754, 0.3891], ["P", 0.374, 0.1244, 0.3994], ["P", 0.1223, 0.8839, 0.3946], ["P", 0.3816, 0.6189, 0.3931], ["P", 0.6167, 0.3813, 0.3962], ["P", 0.8684, 0.1218, 0.3927], ["P", 0.6312, 0.8708, 0.3994], ["P", 0.8811, 0.6283, 0.3983], ["Ga", 0.9953, 0.2472, 0.35], ["Ga", 0.2514, 0.0035, 0.3515], ["Ga", 0.0003, 0.7531, 0.3512], ["Ga", 0.254, 0.5011, 0.349], ["Ga", 0.4994, 0.2496, 0.3524], ["Ga", 0.7462, 0.9956, 0.3509], ["Ga", 0.5056, 0.7488, 0.3521], ["Ga", 0.7489, 0.503, 0.3529], ["P", 0.125, 0.125, 0.307], ["P", 0.375, 0.375, 0.307], ["P", 0.125, 0.625, 0.307], ["P", 0.375, 0.875, 0.307], ["P", 0.625, 0.125, 0.307], ["P", 0.875, 0.375, 0.307], ["P", 0.625, 0.625, 0.307], ["P", 0.875, 0.875, 0.307], ["Ga", 0.0, 0.0, 0.2631], ["Ga", 0.25, 0.25, 0.2631], ["Ga", 0.0, 0.5, 0.2631], ["Ga", 0.25, 0.75, 0.2631], ["Ga", 0.5, 0.0, 0.2631], ["Ga", 0.75, 0.25, 0.2631], ["Ga", 0.5, 0.5, 0.2631], ["Ga", 0.75, 0.75, 0.2631], ["P", 0.125, 0.375, 0.2193], ["P", 0.375, 0.125, 0.2193], ["P", 0.125, 0.875, 0.2193], ["P", 0.375, 0.625, 0.2193], ["P", 0.625, 0.375, 0.2193], ["P", 0.875, 0.125, 0.2193], ["P", 0.625, 0.875, 0.2193], ["P", 0.875, 0.625, 0.2193], ["Ga", 0.0, 0.25, 0.1754], ["Ga", 0.25, 0.0, 0.1754], ["Ga", 0.0, 0.75, 0.1754], ["Ga", 0.25, 0.5, 0.1754], ["Ga", 0.5, 0.25, 0.1754], ["Ga", 0.75, 0.0, 0.1754], ["Ga", 0.5, 0.75, 0.1754], ["Ga", 0.75, 0.5, 0.1754], ["P", 0.125, 0.125, 0.1316], ["P", 0.375, 0.375, 0.1316], ["P", 0.125, 0.625, 0.1316], ["P", 0.375, 0.875, 0.1316], ["P", 0.625, 0.125, 0.1316], ["P", 0.875, 0.375, 0.1316], ["P", 0.625, 0.625, 0.1316], ["P", 0.875, 0.875, 0.1316], ["Ga", 0.9976, 0.0027, 0.0878], ["Ga", 0.2493, 0.2537, 0.0859], ["Ga", 0.0054, 0.4975, 0.0852], ["Ga", 0.2497, 0.749, 0.0876], ["Ga", 0.5052, 0.9988, 0.0876], ["Ga", 0.7509, 0.2472, 0.0872], ["Ga", 0.501, 0.4985, 0.0867], ["Ga", 0.7513, 0.7458, 0.0869], ["P", 0.1379, 0.3832, 0.0362], ["P", 0.379, 0.1269, 0.0464], ["P", 0.1177, 0.8738, 0.0469], ["P", 0.3851, 0.6319, 0.0427], ["P", 0.6298, 0.3747, 0.0433], ["P", 0.8792, 0.1272, 0.0406], ["P", 0.63, 0.8711, 0.0424], ["P", 0.8734, 0.6201, 0.0427], ["Ga", 0.9911, 0.27, 0.9969], ["Ga", 0.267, 0.9803, 0.0079], ["Ga", 0.9952, 0.751, 0.0013], ["Ga", 0.2442, 0.5522, 0.9942], ["Ga", 0.5123, 0.2393, 0.0021], ["Ga", 0.7361, 0.0113, 0.9998], ["Ga", 0.4874, 0.777, 0.996], ["Ga", 0.7742, 0.4779, 0.9977], ["O", 0.3566, 0.8531, 0.4579], ["O", 0.5955, 0.6006, 0.6839], ["O", 0.4159, 0.2036, 0.5329], ["O", 0.1899, 0.0997, 0.9766], ["Ti", 0.1113, 0.8318, 0.79], ["O", 0.801, 0.7304, 0.6512], ["O", 0.0344, 0.774, 0.6604], ["O", 0.4083, 0.0963, 0.8304], ["O", 0.9879, 0.7755, 0.5605], ["O", 0.3136, 0.5942, 0.9366], ["O", 0.6016, 0.106, 0.9849], ["Zr", 0.7984, 0.7875, 0.8021], ["Ti", 0.2196, 0.4806, 0.6657], ["O", 0.1982, 0.0938, 0.882], ["Ti", 0.3833, 0.8258, 0.5183], ["O", 0.2644, 0.129, 0.605], ["Ti", 0.8435, 0.1285, 0.5819], ["Zr", 0.0224, 0.3969, 0.5938], ["O", 0.3087, 0.9122, 0.6639], ["Ti", 0.9154, 0.2995, 0.9009], ["O", 0.1675, 0.3209, 0.5447], ["Ti", 0.8486, 0.8959, 0.9114], ["O", 0.6652, 0.9492, 0.6941], ["O", 0.8123, 0.5936, 0.8256], ["Ti", 0.4307, 0.6764, 0.9037], ["O", 0.3242, 0.7991, 0.8909], ["O", 0.8587, 0.5388, 0.6958], ["O", 0.9036, 0.8968, 0.4682], ["O", 0.8056, 0.02, 0.6252], ["O", 0.2656, 0.738, 0.7889], ["O", 0.4695, 0.3235, 0.7115], ["O", 0.6995, 0.9513, 0.7846], ["O", 0.3285, 0.3944, 0.4658], ["O", 0.626, 0.3879, 0.6385], ["O", 0.3087, 0.6784, 0.5194], ["O", 0.8777, 0.0811, 0.7302], ["O", 0.5389, 0.7281, 0.9415], ["Ti", 0.5836, 0.0988, 0.9218], ["Ti", 0.0764, 0.691, 0.6021], ["O", 0.0829, 0.5482, 0.6425], ["O", 0.3051, 0.9315, 0.5528], ["Ti", 0.4489, 0.6369, 0.7029], ["O", 0.3872, 0.5235, 0.6493], ["O", 0.9627, 0.2056, 0.8563], ["Ti", 0.0558, 0.0726, 0.8368], ["O", 0.5123, 0.2692, 0.9396], ["O", 0.1199, 0.6568, 0.9756], ["O", 0.0827, 0.6927, 0.7366], ["O", 0.1573, 0.6272, 0.4587], ["Ti", 0.5684, 0.0293, 0.8184], ["Zr", 0.7424, 0.5399, 0.6459], ["O", 0.1362, 0.9185, 0.7347], ["O", 0.0979, 0.1587, 0.4648], ["O", 0.4646, 0.8002, 0.7211], ["O", 0.1985, 0.4514, 0.7213], ["O", 0.6039, 0.4513, 0.8653], ["Ti", 0.4901, 0.9228, 0.6777], ["Ti", 0.0021, 0.5794, 0.8443], ["Ti", 0.595, 0.3002, 0.7485], ["Ti", 0.8677, 0.8535, 0.5337], ["Ti", 0.335, 0.9869, 0.8625], ["Ti", 0.1153, 0.1597, 0.641], ["O", 0.7793, 0.8262, 0.8656], ["O", 0.3508, 0.8601, 0.9813], ["O", 0.4855, 0.0916, 0.6684], ["Ti", 0.4465, 0.7293, 0.7972], ["O", 0.4709, 0.6338, 0.845], ["O", 0.2678, 0.6655, 0.6919], ["O", 0.6245, 0.7003, 0.7898], ["O", 0.1028, 0.1574, 0.7879], ["O", 0.4664, 0.8817, 0.823], ["Ti", 0.6526, 0.547, 0.8194], ["O", 0.7324, 0.9934, 0.9389], ["O", 0.8476, 0.7802, 0.7389], ["O", 0.5158, 0.9849, 0.498], ["O", 0.7489, 0.2705, 0.9079], ["O", 0.448, 0.0188, 0.9109], ["Ti", 0.6304, 0.6441, 0.5285], ["Ti", 0.5666, 0.1332, 0.5205], ["Ti", 0.4851, 0.4623, 0.6062], ["O", 0.5943, 0.149, 0.7744], ["O", 0.1801, 0.3368, 0.6331], ["O", 0.6677, 0.5005, 0.9526], ["Ti", 0.5348, 0.2487, 0.6642], ["O", 0.981, 0.964, 0.7964], ["Zr", 0.2285, 0.5125, 0.5159], ["O", 0.8964, 0.8111, 0.9587], ["O", 0.1194, 0.5302, 0.8051], ["O", 0.1907, 0.9322, 0.8288], ["O", 0.2133, 0.769, 0.6072], ["Ti", 0.6283, 0.3819, 0.9166], ["O", 0.8781, 0.3077, 0.4624], ["O", 0.7683, 0.7218, 0.4991], ["O", 0.8998, 0.0208, 0.5432], ["O", 0.4354, 0.2945, 0.6165], ["O", 0.9726, 0.9917, 0.8903], ["O", 0.9857, 0.7387, 0.8136], ["O", 0.1135, 0.1467, 0.6975], ["O", 0.1323, 0.8879, 0.9382], ["Ti", 0.184, 0.7388, 0.9243], ["O", 0.8708, 0.4887, 0.6023], ["Ti", 0.7186, 0.0554, 0.7342], ["O", 0.9686, 0.2204, 0.6214], ["Ti", 0.9212, 0.6902, 0.7004], ["O", 0.7464, 0.8341, 0.5732], ["O", 0.6797, 0.2238, 0.7047], ["Ti", 0.1776, 0.8064, 0.689], ["O", 0.6509, 0.4327, 0.7773], ["O", 0.0853, 0.6685, 0.8851], ["O", 0.6121, 0.5659, 0.5831], ["O", 0.0619, 0.4392, 0.486], ["O", 0.9561, 0.4487, 0.8783], ["Ti", 0.0029, 0.2841, 0.4973], ["Ti", 0.2458, 0.9504, 0.6078], ["O", 0.107, 0.5544, 0.5632], ["Ti", 0.3146, 0.2678, 0.572], ["O", 0.4041, 0.5815, 0.7569], ["Ti", 0.1077, 0.0576, 0.9296], ["O", 0.3693, 0.4472, 0.5615], ["O", 0.5617, 0.549, 0.488], ["O", 0.6305, 0.1943, 0.473], ["O", 0.8908, 0.384, 0.971], ["O", 0.0946, 0.9942, 0.6235], ["O", 0.5316, 0.7675, 0.5348], ["O", 0.5521, 0.857, 0.6305], ["Ti", 0.7262, 0.8727, 0.6309], ["O", 0.0071, 0.202, 0.9414], ["Ti", 0.0427, 0.0696, 0.7443], ["O", 0.6423, 0.0819, 0.8648], ["Ti", 0.2075, 0.586, 0.7588], ["O", 0.6838, 0.1508, 0.5627], ["O", 0.9227, 0.2796, 0.5481]]}, "structure_after_r2scan": {"lattice_angstrom": [[10.9, 0.0, 0.0], [0.0, 10.9, 0.0], [0.0, 0.0, 31.067]], "sites_fractional": [["Ga", 0.0023, 0.0183, 0.4397], ["Ga", 0.2412, 0.2608, 0.4384], ["Ga", 0.0377, 0.5258, 0.4346], ["Ga", 0.2471, 0.7454, 0.4305], ["Ga", 0.4772, 0.9727, 0.4403], ["Ga", 0.7417, 0.2502, 0.4339], ["Ga", 0.47, 0.4795, 0.4445], ["Ga", 0.7924, 0.7809, 0.4431], ["P", 0.1241, 0.376, 0.39], ["P", 0.3736, 0.1253, 0.3997], ["P", 0.1215, 0.8847, 0.3951], ["P", 0.3804, 0.6192, 0.3935], ["P", 0.6155, 0.3825, 0.3966], ["P", 0.8682, 0.1221, 0.3928], ["P", 0.6305, 0.8715, 0.3996], ["P", 0.8803, 0.6295, 0.3983], ["Ga", 0.9956, 0.2476, 0.35], ["Ga", 0.2514, 0.0035, 0.3515], ["Ga", 0.0004, 0.7532, 0.3512], ["Ga", 0.2534, 0.5007, 0.3491], ["Ga", 0.4995, 0.2498, 0.3523], ["Ga", 0.7459, 0.9953, 0.3508], ["Ga", 0.5051, 0.7488, 0.352], ["Ga", 0.7488, 0.5031, 0.3528], ["P", 0.125, 0.125, 0.307], ["P", 0.375, 0.375, 0.307], ["P", 0.125, 0.625, 0.307], ["P", 0.375, 0.875, 0.307], ["P", 0.625, 0.125, 0.307], ["P", 0.875, 0.375, 0.307], ["P", 0.625, 0.625, 0.307], ["P", 0.875, 0.875, 0.307], ["Ga", 0.0, 0.0, 0.2631], ["Ga", 0.25, 0.25, 0.2631], ["Ga", 0.0, 0.5, 0.2631], ["Ga", 0.25, 0.75, 0.2631], ["Ga", 0.5, 0.0, 0.2631], ["Ga", 0.75, 0.25, 0.2631], ["Ga", 0.5, 0.5, 0.2631], ["Ga", 0.75, 0.75, 0.2631], ["P", 0.125, 0.375, 0.2193], ["P", 0.375, 0.125, 0.2193], ["P", 0.125, 0.875, 0.2193], ["P", 0.375, 0.625, 0.2193], ["P", 0.625, 0.375, 0.2193], ["P", 0.875, 0.125, 0.2193], ["P", 0.625, 0.875, 0.2193], ["P", 0.875, 0.625, 0.2193], ["Ga", 0.0, 0.25, 0.1754], ["Ga", 0.25, 0.0, 0.1754], ["Ga", 0.0, 0.75, 0.1754], ["Ga", 0.25, 0.5, 0.1754], ["Ga", 0.5, 0.25, 0.1754], ["Ga", 0.75, 0.0, 0.1754], ["Ga", 0.5, 0.75, 0.1754], ["Ga", 0.75, 0.5, 0.1754], ["P", 0.125, 0.125, 0.1316], ["P", 0.375, 0.375, 0.1316], ["P", 0.125, 0.625, 0.1316], ["P", 0.375, 0.875, 0.1316], ["P", 0.625, 0.125, 0.1316], ["P", 0.875, 0.375, 0.1316], ["P", 0.625, 0.625, 0.1316], ["P", 0.875, 0.875, 0.1316], ["Ga", 0.9968, 0.0033, 0.0885], ["Ga", 0.249, 0.2536, 0.0862], ["Ga", 0.0034, 0.4981, 0.0856], ["Ga", 0.2493, 0.7494, 0.0879], ["Ga", 0.5047, 0.9994, 0.0876], ["Ga", 0.7501, 0.247, 0.087], ["Ga", 0.501, 0.4979, 0.0871], ["Ga", 0.7499, 0.7463, 0.0873], ["P", 0.1351, 0.3824, 0.0371], ["P", 0.3782, 0.1274, 0.0462], ["P", 0.1167, 0.8751, 0.0478], ["P", 0.3829, 0.6295, 0.0438], ["P", 0.6275, 0.3741, 0.0429], ["P", 0.8765, 0.1247, 0.0408], ["P", 0.628, 0.8705, 0.0426], ["P", 0.8691, 0.6184, 0.0432], ["Ga", 0.9875, 0.2688, 0.9985], ["Ga", 0.2652, 0.9807, 0.0081], ["Ga", 0.9898, 0.7534, 0.0036], ["Ga", 0.2371, 0.5508, 0.9967], ["Ga", 0.5114, 0.2384, 0.0009], ["Ga", 0.7343, 0.0088, 0.9991], ["Ga", 0.4828, 0.7743, 0.9977], ["Ga", 0.7714, 0.4754, 0.9973], ["O", 0.3568, 0.8539, 0.4578], ["O", 0.5893, 0.5997, 0.6816], ["O", 0.4169, 0.2067, 0.5329], ["O", 0.1941, 0.1016, 0.9755], ["Ti", 0.1079, 0.8295, 0.7892], ["O", 0.7995, 0.7302, 0.6506], ["O", 0.0296, 0.7697, 0.6608], ["O", 0.4045, 0.0876, 0.8291], ["O", 0.9909, 0.7772, 0.561], ["O", 0.3053, 0.595, 0.9397], ["O", 0.5994, 0.1039, 0.9845], ["Zr", 0.7999, 0.7822, 0.8039], ["Ti", 0.2171, 0.4801, 0.6654], ["O", 0.1962, 0.0877, 0.8823], ["Ti", 0.3844, 0.8259, 0.5176], ["O", 0.2573, 0.1346, 0.6032], ["Ti", 0.8443, 0.1286, 0.5808], ["Zr", 0.0209, 0.3981, 0.5934], ["O", 0.3176, 0.9238, 0.6608], ["Ti", 0.9177, 0.2988, 0.9021], ["O", 0.1664, 0.325, 0.5443], ["Ti", 0.8472, 0.8925, 0.9122], ["O", 0.6692, 0.9493, 0.6927], ["O", 0.8312, 0.5813, 0.8221], ["Ti", 0.4183, 0.6779, 0.9071], ["O", 0.3133, 0.8037, 0.8949], ["O", 0.8523, 0.5362, 0.6953], ["O", 0.9024, 0.8978, 0.4683], ["O", 0.8113, 0.0207, 0.6248], ["O", 0.2584, 0.7336, 0.7888], ["O", 0.4674, 0.3178, 0.7093], ["O", 0.6985, 0.9419, 0.7852], ["O", 0.326, 0.3968, 0.4666], ["O", 0.6245, 0.3891, 0.636], ["O", 0.3074, 0.6807, 0.5196], ["O", 0.8762, 0.0824, 0.7323], ["O", 0.534, 0.7244, 0.9432], ["Ti", 0.5802, 0.0957, 0.9213], ["Ti", 0.0743, 0.693, 0.6035], ["O", 0.0796, 0.549, 0.6441], ["O", 0.3028, 0.9311, 0.5519], ["Ti", 0.4459, 0.6442, 0.7021], ["O", 0.3788, 0.5341, 0.6485], ["O", 0.9691, 0.2038, 0.8582], ["Ti", 0.0554, 0.0682, 0.8373], ["O", 0.5154, 0.2674, 0.9373], ["O", 0.1142, 0.6572, 0.979], ["O", 0.0658, 0.6714, 0.7405], ["O", 0.1561, 0.6281, 0.4594], ["Ti", 0.5635, 0.0184, 0.8182], ["Zr", 0.7401, 0.5434, 0.6446], ["O", 0.1295, 0.9113, 0.7319], ["O", 0.0969, 0.1599, 0.4655], ["O", 0.4681, 0.8063, 0.7163], ["O", 0.2054, 0.4529, 0.7213], ["O", 0.6072, 0.4604, 0.862], ["Ti", 0.4982, 0.9257, 0.6738], ["Ti", 0.0063, 0.5771, 0.8464], ["Ti", 0.5907, 0.2878, 0.7466], ["Ti", 0.8711, 0.8544, 0.5328], ["Ti", 0.3314, 0.9812, 0.8628], ["Ti", 0.1121, 0.1614, 0.6421], ["O", 0.7795, 0.8155, 0.8674], ["O", 0.3441, 0.8546, 0.9832], ["O", 0.4952, 0.0928, 0.6605], ["Ti", 0.4369, 0.7131, 0.802], ["O", 0.4307, 0.6257, 0.8489], ["O", 0.2612, 0.6804, 0.6945], ["O", 0.6244, 0.6844, 0.7981], ["O", 0.1042, 0.1516, 0.788], ["O", 0.4657, 0.8715, 0.8257], ["Ti", 0.6758, 0.5296, 0.8148], ["O", 0.7305, 0.9938, 0.9379], ["O", 0.8424, 0.7726, 0.7402], ["O", 0.5143, 0.9847, 0.4985], ["O", 0.7505, 0.2745, 0.9048], ["O", 0.4429, 0.0176, 0.9115], ["Ti", 0.631, 0.645, 0.5282], ["Ti", 0.5665, 0.1327, 0.52], ["Ti", 0.4808, 0.4698, 0.6063], ["O", 0.5885, 0.135, 0.7724], ["O", 0.175, 0.3383, 0.6334], ["O", 0.6666, 0.4947, 0.9511], ["Ti", 0.5372, 0.2513, 0.6612], ["O", 0.9792, 0.9615, 0.796], ["Zr", 0.2246, 0.5161, 0.5151], ["O", 0.888, 0.8143, 0.9618], ["O", 0.1234, 0.5237, 0.8089], ["O", 0.1884, 0.9293, 0.828], ["O", 0.2101, 0.7767, 0.6124], ["Ti", 0.6277, 0.3825, 0.9133], ["O", 0.8736, 0.3066, 0.4638], ["O", 0.7694, 0.7225, 0.4992], ["O", 0.9047, 0.0218, 0.5425], ["O", 0.427, 0.3035, 0.6173], ["O", 0.9705, 0.9863, 0.8898], ["O", 0.9881, 0.7401, 0.8165], ["O", 0.1133, 0.1507, 0.6988], ["O", 0.1195, 0.8891, 0.9436], ["Ti", 0.1753, 0.742, 0.9281], ["O", 0.8704, 0.4914, 0.6021], ["Ti", 0.7182, 0.0487, 0.7354], ["O", 0.967, 0.2196, 0.6219], ["Ti", 0.9214, 0.6842, 0.7019], ["O", 0.7497, 0.836, 0.5717], ["O", 0.6778, 0.2182, 0.7038], ["Ti", 0.1824, 0.8194, 0.6814], ["O", 0.6633, 0.416, 0.7726], ["O", 0.0792, 0.6711, 0.8887], ["O", 0.6098, 0.5702, 0.5833], ["O", 0.0555, 0.4436, 0.4872], ["O", 0.9606, 0.4482, 0.8812], ["Ti", 0.0015, 0.2853, 0.497], ["Ti", 0.2494, 0.9615, 0.6063], ["O", 0.1101, 0.5566, 0.5652], ["Ti", 0.3148, 0.2753, 0.5704], ["O", 0.411, 0.5874, 0.7568], ["Ti", 0.1049, 0.0574, 0.9307], ["O", 0.3679, 0.4517, 0.561], ["O", 0.5606, 0.55, 0.4884], ["O", 0.6288, 0.1916, 0.4723], ["O", 0.8894, 0.3822, 0.9713], ["O", 0.0988, 0.992, 0.6288], ["O", 0.5328, 0.7693, 0.5348], ["O", 0.5592, 0.8549, 0.6276], ["Ti", 0.7314, 0.8734, 0.6293], ["O", 0.0021, 0.1967, 0.9434], ["Ti", 0.0423, 0.0668, 0.7442], ["O", 0.6372, 0.0778, 0.8641], ["Ti", 0.1971, 0.5844, 0.7601], ["O", 0.6835, 0.1486, 0.5624], ["O", 0.924, 0.2798, 0.5487]]}, "definitions": "The barrier for holes is the channel's valence edge less the insulator's, and that for electrons is the insulator's conduction edge less the channel's. By our own rule, the glass's valence edge passes over one filled level for every 20 anions, which in oxides usually puts it 0.2 to 0.7 eV under the highest, and with nitrogen can put it further. Its conduction edge passes over up to as many empty levels that are spread over fewer than ten atoms.", "run_times": ["r²SCAN and HSE06 on the channel's crystal in our DFT code (8 atoms): 15 s on 16 vCPUs (AMD EPYC).", "melt, quench and vibrations of the glass with PET-MAD, 6 runs (102 atoms): 1,871 to 3,181 s each on 4 vCPUs (AMD EPYC).", "r²SCAN relaxation of the glass in our DFT code, 6 runs (102 atoms): 281 to 571 s each on 16 vCPUs (AMD EPYC, Intel Xeon).", "levels of the glass in our DFT code, once with HSE06 and twice with dielectric-dependent PBE0, 6 runs (102 atoms): 290 to 470 s each on 16 vCPUs (AMD EPYC, Intel Xeon).", "melt and quench of the insulator on the channel with PET-MAD, 10 runs (220 atoms): 668 to 1,738 s each on 16 vCPUs (AMD EPYC, Intel Xeon).", "r²SCAN relaxation of the stack in our DFT code, 10 runs (220 atoms): 208 to 366 s each on 16 vCPUs (Intel Xeon)."]}